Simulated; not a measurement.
{"formula": "C12H18O5", "space_group": "Pc", "property": "Bader charges", "method": {"name": "r²SCAN+rVV10, with Bader's analysis of the density", "program": "our DFT code", "known_error": "In our tests on over 100 crystals, our DFT code's and VASP's mean charges of an element differed by 0.01 e in the median, and by about 0.3 e at most, in perchlorates, where our DFT code's match a calculation with all the electrons."}, "notes": ["Sites are numbered by element in the order of the structure's list, and are given only where an element's atoms differ by 0.05 e or more.", "A Bader charge is not an oxidation state: in a salt it's usually smaller, and in an alloy it also counts how the atoms share the space.", "Our own script averages the atoms' charges, and gives any maximum of the density on a bond between two like atoms of a non-metal or metalloid to those atoms.", "The remaining notes are on the crystal's structure and ground state.", "In a crystal of molecules, the gap in r²SCAN+rVV10 was typically 35 to 45% narrower than by G₀W₀ in our tests."], "structure": {"cell": {"a": 7.461, "b": 8.57, "c": 11.672, "beta": 129.67}, "sites": [["C", "2a", 0, 0.0088, 0], ["C", "2a", 0.0107, 0.2665, 0.1116], ["C", "2a", 0.0318, 0.1056, 0.904], ["C", "2a", 0.0604, 0.3475, 0.0154], ["C", "2a", 0.2379, 0.0553, 0.6346], ["C", "2a", 0.232, 0.4809, 0.097], ["C", "2a", 0.3833, 0.1307, 0.6024], ["C", "2a", 0.6218, 0.3865, 0.0255], ["C", "2a", 0.7598, 0.2253, 0.4786], ["C", "2a", 0.8442, 0.1327, 0.4122], ["C", "2a", 0.8808, 0.3773, 0.1366], ["C", "2a", 0.8853, 0.1103, 0.0456], ["H", "2a", 0.1218, 0.0424, 0.8732], ["H", "2a", 0.1811, 0.2474, 0.2202], ["H", "2a", 0.1728, 0.4363, 0.6375], ["H", "2a", 0.2457, 0.4608, 0.52], ["H", "2a", 0.2764, 0.187, 0.4933], ["H", "2a", 0.4035, 0.4373, 0.1914], ["H", "2a", 0.484, 0.0386, 0.6012], ["H", "2a", 0.5033, 0.2143, 0.6896], ["H", "2a", 0.5478, 0.2912, 0.0459], ["H", "2a", 0.5581, 0.3745, 0.9121], ["H", "2a", 0.5625, 0.4958, 0.0388], ["H", "2a", 0.6032, 0.1683, 0.4483], ["H", "2a", 0.7154, 0.3427, 0.4323], ["H", "2a", 0.7039, 0.1292, 0.9471], ["H", "2a", 0.8828, 0.4494, 0.8237], ["H", "2a", 0.8611, 0.1406, 0.802], ["H", "2a", 0.8843, 0.05, 0.1275], ["H", "2a", 0.8874, 0.2292, 0.6001], ["O", "2a", 0.1704, 0.2387, 0.9852], ["O", "2a", 0.3043, 0.0451, 0.7602], ["O", "2a", 0.7904, 0.1662, 0.2927], ["O", "2a", 0.8471, 0.3972, 0.8824], ["O", "2a", 0.9934, 0.4592, 0.2486]], "relaxed_in": "r²SCAN+rVV10", "starting_structure": "a measured one from the Crystallography Open Database"}, "values": {"mean_charges_e": {"C": 0.36, "H": 0.09, "O": -1.18}, "charges_of_unlike_sites_e": {"C1": -0.03, "C2": 0.01, "C3": 0.5, "C4": 1.05, "C5": 1.03, "C6": -0.02, "C7": -0.08, "C8": -0.06, "C9": -0.08, "C10": 1.03, "C11": 1.0, "C12": 0.0, "H1": 0.07, "H2": 0.04, "H3": 0.02, "H4": 0.04, "H5": 0.05, "H6": 0.03, "H7": 0.08, "H8": 0.07, "H9": 0.12, "H10": 0.07, "H11": 0.03, "H12": 0.07, "H13": 0.07, "H14": 0.05, "H15": 0.63, "H16": 0.04, "H17": 0.04, "H18": 0.05, "O1": -1.11, "O2": -1.2, "O3": -1.19, "O4": -1.2, "O5": -1.22}, "mean_basin_volumes_Å3": {"C": 7.6, "H": 6.1, "O": 16.7}}, "ground_state": {"method": "r²SCAN+rVV10", "program": "our DFT code", "energy_above_hull_meV_per_atom": 170, "magnetic_order": "none"}, "notes_on_the_results": {"notes": ["The remaining notes are on the crystal's structure and ground state.", "Its volume ends 6% smaller than in the measured structure from which it began. The calculation leaves out thermal and zero-point expansion."]}, "run_times": {"this_property": ["Our DFT code, r²SCAN+rVV10 single point with Bader charges (70 atoms, 72 k-points): 43 s on 16 vCPUs (Intel Xeon)."]}}